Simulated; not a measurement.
{"formula": "CrAu12Zn3", "space_group": "P4/mmm", "property": "plasma frequency and Fermi velocity", "method": {"name": "r²SCAN", "program": "The DFT code and BoltzTraP2 26.3.1", "known_error": "In our tests on 28 metals, its plasma frequencies missed the measured ones by 13% in the median and were mostly too high, most of all in the magnets Fe and FeSn, at 1.7 and 2.6 times the measured."}, "notes": ["BoltzTraP2 interpolated the bands from 3570 irreducible k-points. The sums over the Fermi surface are at 300 K, without spin–orbit coupling. The plasma frequency is Drude's, unscreened. All electrons are taken to have one mean free path λ, which isn't calculated. Correlations that make electrons heavier are left out.", "These are the figures of the magnetic order that is given, and can change much with that order.", "The remaining notes are on the crystal's structure and ground state.", "r²SCAN puts the magnetic metals Cr, Fe and Co too low in energy beside many of their compounds, so one that has been made can seem unstable, most of all where that element is among its competing phases.", "r²SCAN can give a metal moments that are too large, or that the real one lacks, and can choose the wrong order."], "caution": "The crystal's structure or ground state is in some doubt; see the notes after the results.", "structure": {"cell": {"a": 4.06, "c": 16.272}, "sites": [["Cr", "1a", 0, 0, 0], ["Au", "1c", 0.5, 0.5, 0], ["Au", "1d", 0.5, 0.5, 0.5], ["Au", "2h", 0.5, 0.5, 0.2515], ["Au", "4i", 0, 0.5, 0.1266], ["Au", "4i", 0, 0.5, 0.3756], ["Zn", "1b", 0, 0, 0.5], ["Zn", "2g", 0, 0, 0.25]], "relaxed_in": "r²SCAN", "starting_structure": "a calculated one from the Alexandria database"}, "values": {"plasma_frequency_eV": 6.31, "rms_fermi_velocity_1e5_m_per_s": 9.02, "resistivity_times_mean_free_path_1e-16_ohm_m2": 11.7, "lowest_plasma_frequency_eV": 6.03, "highest_plasma_frequency_eV": 6.44, "resistivity_times_mean_free_path_along_best_axis_1e-16_ohm_m2": 11.3, "resistivity_times_mean_free_path_along_worst_axis_1e-16_ohm_m2": 12.5, "spin_polarisation_of_current_percent": 6}, "ground_state": {"method": "r²SCAN", "program": "dft", "energy_above_hull_meV_per_atom": 31, "magnetic_order": "ferromagnetic", "kind_of_order_is_decided_in_this_method": false}, "notes_on_the_results": {"notes": ["The plasma frequency is 6.44 eV in the ab plane and 6.03 along c, with a root mean square of 6.31.", "The resistivity times λ is 11.3 × 10⁻¹⁶ Ω m² in the ab plane and 12.5 along c, with a harmonic mean of 11.7.", "The mean plasma frequency is 4.59 eV for the majority spin and 4.33 eV for the minority spin, which add in squares. In these sums the two spins have 0.16 and 0.16 states per eV and atom, with root-mean-square velocities of 9.24 and 8.80 × 10⁵ m/s. With one relaxation time, the current's spin polarisation is 6%, in favour of the majority spin.", "The remaining notes are on the crystal's structure and ground state.", "The magnetic order is undecided, since the lowest states are too close to rank with confidence."]}, "run_times": {"this_property": ["r²SCAN single point with band energies, 33 runs (16 atoms, 1,024 k-points, spin-polarised): from 65 s (bands at 40 k-points) to 5.0 min (bands at 270 k-points) on 16 vCPUs, summing to 74 min.", "BoltzTraP2, band interpolation and Boltzmann transport, 5 runs (16 atoms, 21 bands): from 19 s (40 irreducible k-points) to 31 s (1,309 irreducible k-points) on 4 vCPUs (AMD EPYC), summing to 2.1 min.", "BoltzTraP2, band interpolation and Boltzmann transport (16 atoms, 21 bands, 3,570 irreducible k-points): 86 s on 32 vCPUs (AMD EPYC).", "Together these used 21 vCPU-hours."]}}